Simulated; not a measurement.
{"formula": "ScWReO8", "space_group": "P3m1", "property": "relaxed structure and formation energy", "method": {"name": "r²SCAN+rVV10", "program": "our DFT code", "known_error": "On layered crystals in our tests, it missed measured formation enthalpies by 0.08 eV per atom and volumes by 1.9% on average. Its competing phases and elements may have used any of our builds. Put on one zero, their energies agreed within 0.13 meV per atom in nine of ten, but about one magnetic run in fifty ended in another state."}, "notes": ["The values with spin–orbit coupling rest on a further run, with no atom moved. All the others leave it out. In our tests on six compounds, our DFT code and VASP differed by 0.01 eV per atom on average in the coupling's effect on the formation energy.", "The hull is built from a list of measured and predicted phases of these elements, in the same method. Most of those were relaxed by a learned potential and then loosely by DFT, which in a few left the potential's cell as it was.", "In our tests the cohesive energies of 22 transition metals missed by 0.4 eV per atom on average, and a compound carries its elements' errors in proportion.", "A label such as O1 counts that element's sites, in the structure's order.", "Our list of phases has no other structure of this formula, so none was compared.", "In a wide-gap oxide of Ti, V, Nb, Ta, Mo or W, the gap in r²SCAN+rVV10 is typically 0 to 15% below the measured edge of absorption, by our tests."], "structure": {"cell": {"a": 5.886, "c": 5.735}, "sites": [["Sc", "1a", 0, 0, 0], ["W", "1b", "1/3", "2/3", 0.2828], ["Re", "1c", "2/3", "1/3", 0.6788], ["O", "1b", "1/3", "2/3", 0.5847], ["O", "1c", "2/3", "1/3", 0.3819], ["O", "3d", 0.1672, 0.8328, 0.1837], ["O", "3d", 0.8278, 0.1722, 0.7756]], "relaxed_in": "r²SCAN+rVV10", "before_relaxation": {"source": "a calculated one, made by putting other elements into a structure from the Materials Project or the Crystallography Open Database and relaxing it with the learned potential PET-OMat", "space_group": "P3m1", "cell": {"a": 5.969, "c": 6.456}, "sites": [["Sc", "1a", 0, 0, 0], ["W", "1b", "1/3", "2/3", 0.2571], ["Re", "1c", "2/3", "1/3", 0.7046], ["O", "1b", "1/3", "2/3", 0.5302], ["O", "1c", "2/3", "1/3", 0.4369], ["O", "3d", 0.167, 0.833, 0.1608], ["O", "3d", 0.8273, 0.1727, 0.7944]]}}, "values": {"formation_energy_eV_per_atom": -2.432, "energy_above_hull_meV_per_atom": 5, "cohesive_energy_eV_per_atom": 6.38, "band_gap_eV": 3.66, "gap_is_direct": true, "least_direct_gap_eV": 3.66, "density_g_per_cm3": 5.24, "volume_Å3_per_atom": 15.64, "magnetic_order": "none", "formation_energy_with_spin_orbit_eV_per_atom": -2.421, "band_gap_with_spin_orbit_eV": 3.58, "least_direct_gap_with_spin_orbit_eV": 3.58, "dimensions_of_bonding": 2, "is_polar": true, "nearest_neighbours_Å": {"Re–O": 1.7, "W–O": 1.73, "Sc–O": 2.0}, "neighbours": {"Sc": "6 O (3 at 2.00 and 3 at 2.18 Å) [ScO₆ octahedron, angles 88 to 95°]", "W": "4 O (1 at 1.73 and 3 at 1.79 Å) [WO₄ tetrahedron]", "Re": "4 O (1 at 1.70 and 3 at 1.73 Å) [ReO₄ tetrahedron]", "O1": "1 W at 1.73 Å", "O2": "1 Re at 1.70 Å", "O3": "1 W at 1.79 Å and 1 Sc at 2.00 Å (W–O–Sc 167°)", "O4": "1 Re at 1.73 Å and 1 Sc at 2.18 Å (Re–O–Sc 162°)"}, "shortest_distances_of_other_pairs_Å": {"Sc–W": 3.77, "Sc–Re": 3.87}, "lowest_mixture_of_other_formulas": [{"formula": "ScRe3O12", "space_group": "R3c", "share_of_atoms": 0.485, "formation_energy_eV_per_atom": -2.028, "structure_is_by_analogy": true}, {"formula": "Sc2WO6", "space_group": "P321", "share_of_atoms": 0.273, "formation_energy_eV_per_atom": -3.256, "structure_is_by_analogy": true}, {"formula": "WO3", "space_group": "P-1", "share_of_atoms": 0.242, "formation_energy_eV_per_atom": -2.332, "structure_is_from": "the Materials Project"}], "energy_above_that_mixture_meV_per_atom": 5}, "notes_on_the_results": {"notes": ["DFT reaches this structure both by itself and after a learned potential has taken the relaxation's first steps. No distortion of lower symmetry was looked for, except any that an order of spins or orbitals brings, so the crystal may be unstable against one.", "Through its 6 O, Sc shares corners with 3 W and 3 Re. Through its 4 O, W shares corners with 3 Sc. Through its 4 O, Re shares corners with 3 Sc.", "The strongest bonds, judged by their lengths, form layers, and the shortest contact between those is O–O at 3.14 Å.", "The formation energy is relative to hcp Sc (ferromagnetic in r²SCAN+rVV10, unlike the real metal; the moments lower that metal by about 40 meV per Sc atom), bcc W, hcp Re and O₂ molecules.", "No moments survive from a start with parallel spins.", "The band gap is direct, at Γ. The valence bands are as high at a point near k = (0, 0.25, 0.19), to within 0.01 eV. Here k is in the reciprocal axes of the conventional cell."]}, "run_times": {"relaxation_and_ground_state": ["Our DFT code, r²SCAN+rVV10 single point, 3 runs (11 atoms): from 10 s (48 k-points) to 18 s (4×4×4 k-mesh, spin-polarised) on 4 vCPUs (Intel Xeon), summing to 43 s.", "Our DFT code, r²SCAN+rVV10 relaxation, 3 runs (11 atoms): from 13 s (48 k-points, 2 steps) to 29 s (4×4×4 k-mesh, 11 steps) on 4 vCPUs (Intel Xeon), summing to 68 s.", "Our DFT code, r²SCAN+rVV10 relaxation (11 atoms, 336 k-points, 2 steps): 15 s on 16 vCPUs (Intel Xeon).", "Our DFT code, r²SCAN+rVV10 single point with band energies, 2 runs (11 atoms, 4×4×4 k-mesh): 13 s (bands at 58 k-points) and 14 s (bands at 22 k-points) on 4 vCPUs.", "Our DFT code, r²SCAN+rVV10+SOC single point with band energies (11 atoms, 48 k-points, bands at 9 k-points): 11 s on 16 vCPUs (Intel Xeon).", "Together these used 16 vCPU-minutes."]}}